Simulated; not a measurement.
{"formula": "AgMnInTe3", "space_group": "Cm", "property": "relaxed structure and formation energy", "method": {"name": "r²SCAN+rVV10", "program": "dft", "known_error": "On compounds with a large volume per atom in our tests, it missed measured formation enthalpies by 0.06 eV per atom and volumes by 1.7% on average. Its competing phases and elements may have used any of our builds. Put on one zero, their energies agreed within 0.13 meV per atom in nine of ten, but about one magnetic run in fifty ended in another state."}, "notes": ["A learned potential took the relaxation's first steps, and DFT finished it. No distortion of lower symmetry was looked for, except any that an order of spins or orbitals brings, so the crystal may be unstable against one.", "The values with spin–orbit coupling rest on a further run, with no atom moved and the spins started along c. All the others leave it out.", "The hull is built from a list of measured and predicted phases of these elements, in the same method. Most of those were relaxed by a learned potential and then loosely by DFT, which in a few left the potential's cell as it was.", "In our tests the cohesive energies of 22 transition metals missed by 0.4 eV per atom on average, and a compound carries its elements' errors in proportion.", "A label such as Te1 counts that element's sites, in the structure's order.", "Our list of phases has no other structure of this formula, so none was compared.", "Its gap is called direct or indirect in the zone of the magnetic cell, which is twice as large as the crystal's primitive cell and folds its bands.", "Without a U, the gap in r²SCAN+rVV10 of a compound with moments on an open d shell can be several times too narrow.", "r²SCAN+rVV10 can choose the wrong magnetic order, or give one to a crystal that really has none."], "values": {"formation_energy_eV_per_atom": -0.385, "energy_above_hull_meV_per_atom": 21, "cohesive_energy_eV_per_atom": 3.18, "band_gap_eV": 0.93, "gap_is_direct": false, "least_direct_gap_eV": 0.95, "density_g_per_cm3": 5.62, "volume_Å3_per_atom": 32.54, "magnetic_order": "antiferromagnetic", "kind_of_order_is_decided_in_this_method": true, "net_moment_μB_per_formula_unit": 0.0, "formation_energy_with_spin_orbit_eV_per_atom": -0.378, "band_gap_with_spin_orbit_eV": 0.86, "dimensions_of_bonding": 3, "is_polar": true, "nearest_neighbours_Å": {"Mn–Te": 2.68, "Ag–Te": 2.76, "In–Te": 2.76}, "neighbours": {"Ag": "4 Te (2 at 2.76 and 2 at 2.79 Å) [AgTe₄ tetrahedron]", "Mn": "4 Te (1 at 2.68, 2 at 2.71 and 1 at 2.74 Å) [MnTe₄ tetrahedron]", "In": "4 Te (1 at 2.76, 1 at 2.80 and 2 at 2.84 Å) [InTe₄ tetrahedron, angles 105 to 112°]", "Te1": "1 Mn at 2.74 Å, 1 Ag at 2.79 Å and 2 In at 2.84 Å", "Te2": "1 Mn at 2.68 Å, 1 In at 2.76 Å and 2 Ag at 2.76 Å", "Te3": "2 Mn at 2.71 Å, 1 Ag at 2.79 Å and 1 In at 2.80 Å"}, "lowest_mixture_of_other_formulas": [{"formula": "AgInTe2", "space_group": "I-42d", "share_of_atoms": 0.667, "formation_energy_eV_per_atom": -0.325, "structure_is_from": "the Materials Project"}, {"formula": "MnTe", "space_group": "P4/nmm", "share_of_atoms": 0.333, "formation_energy_eV_per_atom": -0.568, "structure_is_from": "our own calculations"}], "energy_above_that_mixture_meV_per_atom": 21}, "structure": {"cell": {"a": 14.939, "b": 4.511, "c": 6.404, "beta": 115.21}, "sites": [["Ag", "2a", 0, 0, 0], ["Mn", "2a", 0.3362, 0, 0.3369], ["In", "2a", 0.6657, 0, 0.6827], ["Te", "2a", 0.17, 0, 0.4168], ["Te", "2a", 0.4946, 0, 0.7472], ["Te", "2a", 0.8357, 0, 0.1008]], "relaxed_in": "r²SCAN+rVV10", "before_relaxation": {"source": "a calculated one, made by putting other elements into a structure from the Materials Project or the Crystallography Open Database and relaxing it with the learned potential PET-OMat", "space_group": "Cm", "cell": {"a": 15.12, "b": 4.6, "c": 6.441, "beta": 115.18}, "sites": [["Ag", "2a", 0, 0, 0], ["Mn", "2a", 0.3374, 0, 0.3423], ["In", "2a", 0.6678, 0, 0.6875], ["Te", "2a", 0.1722, 0, 0.4194], ["Te", "2a", 0.4946, 0, 0.7493], ["Te", "2a", 0.8379, 0, 0.1111]]}}, "notes_on_the_results": {"notes": ["Through its 4 Te, Ag shares corners with 2 Ag (Ag–Te–Ag 110°), 5 Mn and 5 In. Through its 4 Te, Mn shares corners with 5 Ag, 2 Mn (Mn–Te–Mn 112°) and 5 In. Through its 4 Te, In shares corners with 5 Ag, 5 Mn and 2 In (In–Te–In 105°).", "The formation energy is relative to fcc Ag, antiferromagnetic δ-Mn (lower in r²SCAN+rVV10 than its usual form), fcc In and trigonal Te.", "The MnTe in the mixture lies 12 meV per atom below its usual form, which is in space group P6_3/mmc (COD 1537607)."]}, "run_times": {"relaxation_and_ground_state": ["r²SCAN+rVV10 single point, 6 runs (spin-polarised): from 13 s (6 atoms, 64 k-points, light settings) to 34 s (12 atoms, 36 k-points, light settings) on 4 vCPUs (AMD EPYC), summing to 2.2 min.", "r²SCAN+rVV10 single point, 4 runs (spin-polarised): from 11 s (12 atoms, 32 k-points, light settings) to 29 s (12 atoms, 100 k-points) on 16 vCPUs (AMD EPYC), summing to 71 s.", "r²SCAN+rVV10 relaxation, 2 runs (spin-polarised, 5 steps): 15 s (6 atoms, 120 k-points) and 44 s (12 atoms, 60 k-points) on 16 vCPUs (AMD EPYC).", "r²SCAN+rVV10 single point with band energies, 3 runs (12 atoms, spin-polarised): from 26 s (48 k-points, bands at 12 k-points) to 76 s (100 k-points, bands at 197 k-points) on 16 vCPUs (AMD EPYC), summing to 2.3 min.", "r²SCAN+rVV10+SOC single point with band energies (12 atoms, 48 k-points, bands at 12 k-points): 3.2 min on 16 vCPUs (AMD EPYC).", "Together these used 2.2 vCPU-hours."]}}